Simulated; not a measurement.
{"material": "amorphous SiO₂/largely crystalline HfO₂ with an oxide layer of 50% B and 50% Ce", "family": "dipole layers between amorphous silica and largely crystalline hafnia", "design": {"dopant": "B", "codopant": "Ce", "share": 50}, "added_cations_1e14_per_cm2": {"B": 3.63, "Ce": 3.63}, "method": "Learned potentials made this structure. NEP89 quenched the two films, and PET-MAD relaxed them, and then, with every mass set to 25 u, melted the middle of the stack at 5000 K, held it at 3200 K for 4.5 ps, cooled it to 1400 K in 9 ps and then to 100 K, and relaxed it. r²SCAN at 500 eV (PAW, Γ point, dipole correction) then relaxed it for up to 12 steps, towards 0.12 eV/Å. Atoms tagged 0 stayed where the potentials put them, and those tagged 2 moved as one body. The undoped stacks' and crystalline oxides' values were calculated beforehand in the DFT code, with the same PAW files. A threshold shift is the vacuum step of a blank, which is the same stack with a layer of HfO₂, less this stack's.", "check_against_measurements": "This method missed its check: for six elements, differences between mean shifts were 0.32 V off, where 0.25 was allowed and predicting no change gives 0.44. That supports a large change's direction, and not its size. The other quantities are unchecked. No measured shift was compared for B. No measured shift was compared for Ce.", "limits": "There is no silicon channel, gate metal or fixed charge, and the layer was put at the interface by hand. The potentials have no explicit long-range electrostatics. PET-MAD's energies favour large dipoles more than r²SCAN's do, so it probably exaggerates differences between layers. The slab's free faces can set its gap. The melt's height is fixed by an assumed volume for each oxide, which the added thickness mostly repeats.", "note": "This is one small glass. Its step scatters from glass to glass by 0.6 to 1.2 V, depending on the layer, so only the mean of many is a prediction. A state's shares are as the DFT code divides it among the atoms, and another division would give other shares.", "zero_of_the_shifts": "The blank only adds HfO₂ to HfO₂, which should shift nothing, yet its vacuum step lies 0.26 ± 0.05 V from that of the stack with no layer, for an unknown cause. So the zero of these shifts is unsure by about that much, and those from the blank were mostly more negative than the measured ones.", "threshold_shift_of_all_cells_V": {"mean": -0.518, "standard_error": 0.064, "cells": 124, "mean_from_the_stack_with_no_layer": -0.257}, "r2SCAN": {"vacuum_step_hafnia_less_silica_eV": -1.507, "slab_gap_eV": 1.304, "highest_filled_state_shares": {"O": 0.89, "Si": 0.0, "Hf": 0.01, "Ce": 0.09, "B": 0.01}, "lowest_empty_state_shares": {"O": 0.03, "Si": 0.0, "Hf": 0.0, "Ce": 0.96, "B": 0.0}, "threshold_shift_V": 0.218, "largest_force_left_eV_per_angstrom": 0.105, "dopants": {"B": {"effective_coordination_number": 2.98, "oxygen_bond_angstrom": 1.375, "share_of_its_oxygens_on_Si": 0.42, "share_of_its_oxygens_on_Hf": 0.42}, "Ce": {"effective_coordination_number": 4.36, "oxygen_bond_angstrom": 2.189, "share_of_its_oxygens_on_Si": 0.18, "share_of_its_oxygens_on_Hf": 0.65}}, "Si_O_Si_bridges": 44, "oxygens_on_one_Si": 8, "O_O_bonds": 0}, "structure_from_the_learned_potentials": {"cell_angstrom": [10.5, 10.5, 29.0], "elements": "O O O Si O Si Si Si Si O O O Si O O Si O O Si O Si O O Si O Si O Si O Si O O O O O Si O O Si O Si O O O O O O Si O O O O O O O Si O Si Si Si Si O Si O O O O O Si O O O O Hf O Hf Hf O O O O O O O O O Hf Hf O O O Hf O Hf O O O O Hf O Hf O O O Hf O Hf Hf O O O O Hf Hf Hf O Hf Hf O Hf O O O Hf Hf Hf O O O Hf O Hf O O O O O O O O Hf O O O O O O O O Ce B Ce O B Ce O O O O O B O B Ce O O", "tags": "1010011110010111110000110000100011111101010100100001000111101011010101002212212212222111212111222221221121112122122111121111221212211121211112221111111111111111111111", "positions_angstrom": [[2.802, 5.487, 10.319], [8.64, 5.703, 7.583], [2.278, 9.849, 9.166], [5.654, 4.928, 6.774], [6.681, 10.021, 8.883], [6.099, 0.994, 9.214], [0.078, 5.259, 13.316], [2.342, 6.6, 11.45], [1.671, 4.836, 9.313], [6.353, 4.644, 8.22], [8.553, 8.902, 7.465], [0.692, 4.047, 14.182], [1.719, 0.686, 8.564], [7.307, 1.593, 10.146], [2.968, 3.585, 15.755], [8.399, 0.589, 10.972], [4.812, 1.071, 10.219], [9.376, 2.458, 10.802], [2.967, 1.622, 5.995], [2.766, 3.223, 5.684], [8.082, 9.222, 8.962], [2.188, 3.916, 8.053], [7.872, 7.947, 9.948], [0.523, 2.442, 10.886], [8.873, 7.211, 5.436], [7.969, 4.474, 8.43], [9.904, 9.843, 5.424], [2.728, 4.519, 6.638], [7.171, 3.643, 12.012], [0.227, 0.651, 5.965], [0.451, 7.987, 6.806], [4.494, 1.259, 5.502], [5.148, 4.021, 13.707], [9.124, 10.253, 9.739], [8.354, 4.675, 9.943], [2.758, 8.372, 9.398], [1.263, 1.519, 9.841], [6.012, 7.818, 11.911], [8.563, 2.838, 6.042], [3.433, 2.065, 12.342], [8.208, 5.837, 6.013], [5.862, 1.546, 12.74], [2.876, 1.287, 7.589], [7.367, 2.78, 14.468], [8.455, 3.114, 7.656], [5.592, 3.574, 5.908], [1.432, 5.831, 12.55], [9.53, 8.482, 6.252], [0.432, 0.506, 7.581], [6.58, 5.996, 5.965], [1.726, 0.815, 5.303], [1.717, 7.783, 10.536], [4.114, 5.325, 6.899], [0.811, 6.047, 8.592], [7.326, 1.817, 5.627], [7.482, 8.342, 11.501], [4.292, 9.927, 12.188], [4.581, 1.018, 11.86], [4.546, 8.414, 11.656], [1.43, 6.865, 7.34], [6.338, 3.013, 13.252], [1.761, 5.754, 6.189], [8.561, 3.838, 11.282], [0.869, 3.938, 10.386], [8.563, 4.352, 5.357], [3.554, 7.261, 12.289], [5.712, 1.647, 7.741], [4.234, 8.356, 10.045], [5.797, 2.002, 6.17], [8.611, 7.719, 12.473], [2.737, 7.598, 7.97], [9.898, 2.016, 5.661], [8.248, 3.058, 21.884], [9.722, 10.057, 23.268], [4.35, 8.196, 19.878], [9.724, 3.057, 23.268], [1.885, 8.307, 22.165], [1.641, 9.8, 18.023], [0.518, 4.805, 23.636], [2.998, 6.557, 21.88], [6.885, 4.858, 20.004], [5.719, 6.559, 21.686], [8.577, 1.308, 23.697], [3.326, 4.807, 23.694], [8.246, 6.56, 21.884], [7.524, 4.543, 16.111], [5.512, 3.108, 19.625], [0.767, 9.925, 15.986], [0.517, 8.308, 23.639], [6.981, 8.177, 15.988], [5.718, 10.057, 21.687], [5.718, 10.057, 19.479], [9.744, 6.403, 14.067], [7.927, 4.749, 18.122], [0.471, 3.056, 21.68], [5.766, 1.307, 23.643], [3.0, 3.057, 21.88], [8.577, 8.309, 23.697], [4.472, 3.056, 23.27], [4.409, 1.516, 19.31], [7.135, 1.308, 22.172], [3.324, 1.308, 23.694], [6.803, 2.964, 18.131], [9.6, 1.267, 19.96], [7.137, 4.808, 22.17], [7.35, 6.368, 13.96], [5.431, 6.499, 19.448], [0.248, 10.151, 19.549], [0.469, 10.056, 21.681], [4.337, 4.672, 19.112], [0.469, 6.558, 21.682], [8.578, 4.81, 23.696], [3.028, 8.277, 18.413], [7.133, 8.309, 22.174], [1.887, 4.806, 22.165], [1.733, 1.177, 19.967], [0.348, 6.709, 19.561], [2.836, 1.023, 18.121], [1.662, 6.733, 18.073], [4.469, 10.057, 23.271], [6.824, 8.296, 19.876], [4.227, 9.935, 17.998], [1.235, 4.84, 20.05], [2.672, 5.123, 17.235], [1.886, 1.308, 22.164], [9.722, 6.558, 23.268], [6.688, 6.366, 17.856], [5.766, 4.806, 23.641], [8.686, 2.472, 16.35], [4.47, 6.556, 23.271], [5.721, 3.056, 21.686], [8.33, 1.517, 18.348], [9.283, 6.176, 18.459], [7.216, 10.316, 18.074], [3.324, 8.307, 23.692], [2.01, 2.958, 18.16], [0.517, 1.308, 23.636], [6.874, 1.297, 20.087], [1.662, 8.34, 20.075], [9.669, 8.502, 19.481], [0.565, 2.967, 19.623], [2.997, 10.058, 21.881], [8.246, 10.058, 21.884], [5.765, 8.307, 23.646], [0.735, 4.678, 16.818], [2.878, 6.148, 15.45], [9.771, 8.76, 16.477], [9.347, 0.557, 12.349], [7.345, 9.95, 11.565], [0.541, 2.812, 16.175], [7.827, 3.285, 15.641], [8.2, 8.252, 17.732], [4.174, 6.751, 17.676], [8.526, 6.844, 13.532], [5.9, 6.578, 15.496], [0.209, 0.591, 14.334], [4.334, 7.909, 14.91], [9.421, 3.435, 18.66], [2.062, 1.09, 16.248], [10.159, 0.718, 17.596], [10.425, 1.007, 13.063], [9.559, 4.638, 12.232], [3.085, 7.534, 15.299], [3.006, 3.723, 13.716], [2.14, 8.479, 15.659], [0.767, 1.962, 12.423]]}, "structure_after_r2SCAN": {"cell_angstrom": [10.5, 10.5, 29.0], "elements": "O O O Si O Si Si Si Si O O O Si O O Si O O Si O Si O O Si O Si O Si O Si O O O O O Si O O Si O Si O O O O O O Si O O O O O O O Si O Si Si Si Si O Si O O O O O Si O O O O Hf O Hf Hf O O O O O O O O O Hf Hf O O O Hf O Hf O O O O Hf O Hf O O O Hf O Hf Hf O O O O Hf Hf Hf O Hf Hf O Hf O O O Hf Hf Hf O O O Hf O Hf O O O O O O O O Hf O O O O O O O O Ce B Ce O B Ce O O O O O B O B Ce O O", "tags": "1010011110010111110000110000100011111101010100100001000111101011010101002212212212222111212111222221221121112122122111121111221212211121211112221111111111111111111111", "positions_angstrom": [[2.848, 5.51, 10.271], [8.64, 5.703, 7.583], [2.274, 9.851, 9.166], [5.654, 4.928, 6.774], [6.681, 10.021, 8.883], [6.096, 0.994, 9.203], [0.158, 5.215, 13.271], [2.371, 6.606, 11.403], [1.69, 4.842, 9.304], [6.353, 4.644, 8.22], [8.553, 8.902, 7.465], [0.823, 4.01, 14.112], [1.719, 0.686, 8.564], [7.306, 1.59, 10.138], [3.228, 3.475, 15.679], [8.383, 0.575, 10.952], [4.801, 1.076, 10.196], [9.414, 2.463, 10.735], [2.967, 1.622, 5.995], [2.766, 3.223, 5.684], [8.082, 9.222, 8.962], [2.188, 3.916, 8.053], [7.865, 7.945, 9.949], [0.55, 2.444, 10.871], [8.873, 7.211, 5.436], [7.969, 4.474, 8.43], [9.904, 9.843, 5.424], [2.728, 4.519, 6.638], [7.212, 3.609, 11.942], [0.227, 0.651, 5.965], [0.451, 7.987, 6.806], [4.494, 1.259, 5.502], [5.292, 4.051, 13.69], [9.13, 10.242, 9.737], [8.398, 4.697, 9.93], [2.77, 8.381, 9.386], [1.303, 1.538, 9.83], [6.012, 7.824, 11.922], [8.563, 2.838, 6.042], [3.443, 2.13, 12.309], [8.208, 5.837, 6.013], [5.844, 1.543, 12.688], [2.876, 1.287, 7.589], [7.439, 2.628, 14.351], [8.455, 3.114, 7.656], [5.592, 3.574, 5.908], [1.482, 5.817, 12.497], [9.53, 8.482, 6.252], [0.432, 0.506, 7.581], [6.58, 5.996, 5.965], [1.726, 0.815, 5.303], [1.724, 7.791, 10.519], [4.114, 5.325, 6.899], [0.811, 6.047, 8.592], [7.326, 1.817, 5.627], [7.482, 8.342, 11.5], [4.263, 9.948, 12.177], [4.555, 1.037, 11.826], [4.552, 8.433, 11.649], [1.43, 6.865, 7.34], [6.405, 2.976, 13.179], [1.761, 5.754, 6.189], [8.612, 3.827, 11.243], [0.929, 3.946, 10.411], [8.563, 4.352, 5.357], [3.562, 7.267, 12.264], [5.712, 1.647, 7.741], [4.246, 8.375, 10.038], [5.797, 2.002, 6.17], [8.629, 7.757, 12.479], [2.737, 7.598, 7.97], [9.898, 2.016, 5.661], [8.339, 2.916, 21.684], [9.812, 9.915, 23.068], [4.471, 8.09, 19.665], [9.814, 2.915, 23.068], [1.975, 8.164, 21.965], [1.781, 9.682, 17.837], [0.608, 4.663, 23.436], [3.088, 6.414, 21.681], [6.975, 4.712, 19.809], [5.809, 6.416, 21.487], [8.667, 1.166, 23.497], [3.416, 4.665, 23.495], [8.337, 6.418, 21.684], [7.823, 4.362, 15.955], [5.636, 2.956, 19.417], [0.919, 9.751, 15.827], [0.608, 8.165, 23.439], [7.211, 7.945, 15.707], [5.808, 9.915, 21.487], [5.82, 9.912, 19.274], [9.84, 6.392, 13.984], [8.073, 4.613, 17.968], [0.562, 2.914, 21.48], [5.856, 1.164, 23.444], [3.09, 2.915, 21.68], [8.668, 8.167, 23.497], [4.562, 2.914, 23.071], [4.536, 1.357, 19.143], [7.225, 1.166, 21.972], [3.415, 1.166, 23.494], [6.938, 2.819, 17.929], [9.712, 1.136, 19.77], [7.227, 4.666, 21.97], [7.478, 6.09, 13.719], [5.586, 6.408, 19.236], [0.364, 10.007, 19.355], [0.559, 9.914, 21.481], [4.438, 4.478, 18.828], [0.56, 6.415, 21.482], [8.668, 4.668, 23.496], [3.151, 8.144, 18.186], [7.223, 8.166, 21.974], [1.977, 4.663, 21.965], [1.847, 1.035, 19.77], [0.487, 6.58, 19.37], [2.97, 0.892, 17.937], [1.834, 6.56, 17.927], [4.559, 9.914, 23.071], [6.934, 8.122, 19.662], [4.361, 9.811, 17.782], [1.356, 4.691, 19.856], [2.878, 4.924, 17.186], [1.976, 1.165, 21.964], [9.813, 6.415, 23.068], [6.841, 6.215, 17.636], [5.857, 4.664, 23.441], [8.811, 2.188, 16.148], [4.56, 6.414, 23.071], [5.811, 2.914, 21.486], [8.436, 1.338, 18.16], [9.427, 6.017, 18.299], [7.325, 10.138, 17.885], [3.415, 8.165, 23.493], [2.16, 2.821, 18.01], [0.607, 1.166, 23.436], [6.988, 1.16, 19.882], [1.783, 8.218, 19.87], [9.798, 8.359, 19.249], [0.68, 2.825, 19.433], [3.087, 9.915, 21.681], [8.336, 9.916, 21.684], [5.855, 8.165, 23.446], [0.922, 4.513, 16.7], [3.078, 5.967, 15.305], [9.992, 8.521, 16.251], [9.29, 0.583, 12.342], [7.328, 9.946, 11.551], [0.62, 2.672, 16.038], [7.992, 3.083, 15.497], [8.352, 8.097, 17.483], [4.333, 6.613, 17.515], [8.605, 6.758, 13.423], [6.05, 6.359, 15.274], [0.279, 0.43, 14.22], [4.508, 7.746, 14.754], [9.578, 3.255, 18.377], [2.141, 1.0, 16.084], [10.251, 0.475, 17.432], [10.436, 0.931, 12.996], [9.614, 4.576, 12.229], [3.283, 7.361, 15.187], [3.142, 3.838, 13.683], [2.369, 8.3, 15.643], [0.774, 1.887, 12.381]]}, "run_times": ["melt and quench of 2 cells with the learned potential PET-MAD, 64 runs (166 atoms): 3,548 to 6,232 s each on 4 vCPUs (AMD EPYC, Intel Xeon).", "r²SCAN relaxation, 127 runs (166 atoms): 503 to 9,206 s each on 16 vCPUs (AMD EPYC, Intel Xeon).", "HSE06 single point, 4 runs (166 atoms): 653 to 1,732 s each on 16 vCPUs (AMD EPYC, Intel Xeon)."]}